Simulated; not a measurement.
{"formula": "Y4Al2O9", "space_group": "P2_1/c", "property": "a calculation that gave no result", "of": {"calculation": "the study of a defect in HSE06", "settings": {"put": "Er", "on": "Y"}}, "method": {"name": "the study of a defect in HSE06, for the crystal as relaxed in r²SCAN", "program": "VASP 6.6.1"}, "notes": ["The remaining notes are on the crystal's structure and ground state.", "The gap in r²SCAN is typically 20 to 30% too narrow, by our tests."], "structure": {"cell": {"a": 7.347, "b": 10.415, "c": 11.135, "beta": 108.35}, "sites": [["Y", "4e", 0.0852, 0.117, 0.4117], ["Y", "4e", 0.2321, 0.6118, 0.7131], ["Y", "4e", 0.2764, 0.0941, 0.8051], ["Y", "4e", 0.4092, 0.6326, 0.0587], ["Al", "4e", 0.0883, 0.6801, 0.3842], ["Al", "4e", 0.4551, 0.1748, 0.1243], ["O", "4e", 0.0258, 0.5244, 0.3293], ["O", "4e", 0.0332, 0.2286, 0.7477], ["O", "4e", 0.1134, 0.7366, 0.5366], ["O", "4e", 0.1891, 0.0033, 0.6064], ["O", "4e", 0.3185, 0.7228, 0.3824], ["O", "4e", 0.3218, 0.2366, 0.9779], ["O", "4e", 0.3334, 0.0002, 0.3911], ["O", "4e", 0.4329, 0.0104, 0.1414], ["O", "4e", 0.4759, 0.2418, 0.7659]], "relaxed_in": "r²SCAN", "starting_structure": "a calculated one from the Materials Project"}, "ground_state": {"method": "r²SCAN", "program": "our DFT code", "energy_above_hull_meV_per_atom": 22, "magnetic_order": "none"}, "notes_on_the_results": {"notes": ["Not enough of the hybrid's runs finished soundly to give an energy."]}, "run_times": {"this_calculation": ["Our DFT code, r²SCAN single point (60 atoms, 12 k-points): 17 s on 16 vCPUs (AMD EPYC).", "Our DFT code, HSE06 single point with band energies (60 atoms, 6 k-points, bands at 1 k-point): 2.3 min on 32 vCPUs (AMD EPYC).", "Our DFT code, r²SCAN single point with band energies (60 atoms, 36 k-points, bands at 4 k-points): 21 s on 16 vCPUs (AMD EPYC).", "Our DFT code, r²SCAN DFPT Γ-point phonons, permittivity and Born charges with their ground state (60 atoms, 12 k-points, further k-points of its own for the field's response): 6.9 min on 16 vCPUs (AMD EPYC).", "pydefect, finite-size charge corrections, 22 runs: 2 to 8 s each on 4 vCPUs, summing to 78 s."]}}